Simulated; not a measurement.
{"formula": "CuCoMnO4", "space_group": "P4_122", "property": "relaxed structure and formation energy", "method": {"name": "r²SCAN+U (U = 2.3 eV on Co and 1.7 eV on Mn)", "program": "dft", "known_error": "On oxides and halides with a U in our tests, it missed measured formation enthalpies by 0.03 eV per atom and volumes by 1% on average. Its competing phases and elements may have used any of our builds. Put on one zero, their energies agreed within 0.13 meV per atom in nine of ten, but about one magnetic run in fifty ended in another state."}, "notes": ["A learned potential took the relaxation's first steps, and DFT finished it. No distortion of lower symmetry was looked for, except any that an order of spins or orbitals brings, so the crystal may be unstable against one.", "The hull is built from a list of measured and predicted phases of these elements, in the same method. Most of those were relaxed by a learned potential and then loosely by DFT, which in a few left the potential's cell as it was.", "The energies of the metals with a U, and of O₂, F₂ and Cl₂, each have a shift that is fitted to measured formation enthalpies.", "A label such as O1 counts that element's sites, in the structure's order.", "The formation energy is relative to fcc Cu, Co's fitted energy, Mn's fitted energy and O₂'s fitted energy.", "Our list of phases has no other structure of this formula, so none was compared.", "r²SCAN binds monovalent Cu in oxides too weakly against divalent Cu and the metal, by about 0.1 eV for each Cu atom in our test against measurement. So it makes Cu₂O unstable against CuO and Cu, though the real one is stable.", "In our tests on oxides, the gap in r²SCAN with a U missed measured ones by 0.5 eV on average, and was about as often too wide as too narrow.", "r²SCAN+U can choose the wrong magnetic order, or give one to a crystal that really has none."], "caution": "Some of these results are doubtful; see the notes after them.", "structure": {"cell": {"a": 5.769, "c": 8.186}, "sites": [["Cu", "4c", 0.2489, 0.2489, 0.375], ["Co", "4a", 0, 0.2471, 0], ["Mn", "4b", 0.5, 0.244, 0], ["O", "8d", 0.0257, 0.2473, 0.7653], ["O", "8d", 0.2486, 0.472, 0.987]], "relaxed_in": "r²SCAN+U (U = 2.3 eV on Co and 1.7 eV on Mn)", "before_relaxation": {"source": "a calculated one from the Open Quantum Materials Database", "space_group": "P4_122", "cell": {"a": 5.792, "c": 8.157}, "sites": [["Cu", "4c", 0.2481, 0.2481, 0.375], ["Co", "4a", 0, 0.2467, 0], ["Mn", "4b", 0.5, 0.2436, 0], ["O", "8d", 0.0254, 0.2461, 0.7643], ["O", "8d", 0.2479, 0.4718, 0.9891]]}}, "values": {"formation_energy_eV_per_atom": -1.399, "energy_above_hull_meV_per_atom": 40, "band_gap_eV": 0.19, "gap_is_direct": false, "least_direct_gap_eV": 0.21, "density_g_per_cm3": 5.89, "volume_Å3_per_atom": 9.73, "magnetic_order": "ferrimagnetic", "kind_of_order_is_decided_in_this_method": true, "net_moment_μB_per_formula_unit": 3.0, "dimensions_of_bonding": 3, "is_polar": false, "nearest_neighbours_Å": {"Co–O": 1.92, "Mn–O": 1.93, "Cu–O": 1.96}, "neighbours": {"Cu": "4 O (2 at 1.96 and 2 at 1.97 Å) [CuO₄ tetrahedron]", "Co": "6 O (2 at 1.92, 2 at 1.93 and 2 at 1.94 Å) [CoO₆ octahedron, angles 83 to 97°]", "Mn": "6 O (2 at 1.93, 2 at 1.95 and 2 at 1.96 Å) [MnO₆ octahedron, angles 83 to 99°]", "O1": "2 Co at 1.92 and 1.93 Å, 1 Mn at 1.93 Å and 1 Cu at 1.96 Å", "O2": "1 Co at 1.94 Å, 2 Mn at 1.95 and 1.96 Å and 1 Cu at 1.97 Å"}, "shortest_distances_of_other_pairs_Å": {"Co–Co": 2.87, "Co–Mn": 2.88, "Mn–Mn": 2.92, "Cu–Mn": 3.35, "Cu–Co": 3.36, "Cu–Cu": 3.53}, "lowest_mixture_of_other_formulas": [{"formula": "CoMnO3", "space_group": "R-3", "share_of_atoms": 0.714, "formation_energy_eV_per_atom": -1.678, "structure_is_from": "the Materials Project"}, {"formula": "CuO", "space_group": "C2/c", "share_of_atoms": 0.286, "formation_energy_eV_per_atom": -0.845, "structure_is_from": "the Materials Project"}], "energy_above_that_mixture_meV_per_atom": 40}, "notes_on_the_results": {"notes": ["Through its 4 O, Cu shares corners with 6 Co and 6 Mn. Through its 6 O, Co shares edges with 2 Co and 4 Mn, and corners with 6 Cu. Through its 6 O, Mn shares edges with 4 Co and 2 Mn, and corners with 6 Cu.", "Occupations of the d shells' natural orbitals, out of 1 for each spin, with U = 2.3 eV on Co and 1.7 eV on Mn: Co, majority 0.99 × 3, 0.37, 0.36 and minority 0.99 × 3, 0.32, 0.31; Mn, majority 0.99 × 3, 0.61 × 2 and minority 0.27 × 2, 0.10, 0.09, 0.08.", "The electrons with a U may settle in several states, and this is the lowest that a search found in this cell.", "The band gap is indirect, from Γ to a point near k = (0, 0, 0.23). At their nearest, the two edges' k-points lie 0.17 Å⁻¹ apart. Both edges of the gap belong to the majority spin. The least direct gap within one spin lies at a point near k = (0, 0, 0.19). Here k is in the reciprocal axes of the conventional cell."]}, "run_times": {"relaxation_and_ground_state": ["The learned potential PET-OMat, first guess at the structure, which DFT may not use (28 atoms): 10 s on 4 vCPUs (AMD EPYC).", "r²SCAN+U single point, 3 runs (28 atoms, spin-polarised): from 2.4 min to 4.7 min (both of those: 36 k-points) on 4 vCPUs (AMD EPYC), summing to 11 min.", "r²SCAN+U single point (28 atoms, 36 k-points, spin-polarised): 2.2 min on 16 vCPUs (AMD EPYC).", "r²SCAN+U search for the lowest filling of the orbitals, 3 runs (28 atoms, 8 k-points, spin-polarised, light settings): 42 s to 13 min each on 4 vCPUs (AMD EPYC), summing to 21 min.", "r²SCAN+U single point, 19 runs (28 atoms, spin-polarised): from 27 s (36 k-points, light settings) to 4.2 min (36 k-points) on 4 vCPUs (AMD EPYC), summing to 25 min.", "r²SCAN+U single point, 15 runs (spin-polarised): from 24 s (28 atoms, 75 k-points, light settings) to 3.1 min (56 atoms, 96 k-points) on 16 vCPUs (AMD EPYC), summing to 17 min.", "r²SCAN+U relaxation, 3 runs (spin-polarised, 5 steps): from 34 s (28 atoms, 64 k-points) to 2.2 min (56 atoms, 36 k-points) on 16 vCPUs (AMD EPYC), summing to 4.4 min.", "r²SCAN+U single point with band energies, 2 runs (28 atoms, 192 k-points, spin-polarised): 33 s (bands at 10 k-points) and 42 s (bands at 64 k-points) on 16 vCPUs (AMD EPYC).", "Together these used 11 vCPU-hours."]}}